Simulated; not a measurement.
{"fragment": "CH2", "formula": "CH2", "covered_by": "cod*, 2 in the cell, or 1.3 a nm²", "abbreviations": {"cod": "1,5-cyclooctadiene, C8H12"}, "face": "Ru(0001)", "about": "Part of a network of reactions for the thermal atomic layer deposition of Ru on itself. The slab was cut from the crystal at rev-vdW-DF2's lattice (a = 2.711, c = 4.276 Å), and is 6.4 Å thick, with its lowest 50% of atoms held. In rev-vdW-DF2's tests of this slab with Cl, CO and an adatom, a finer k-mesh than the energies' moved an energy of adsorption by up to 0.01 eV (0.5%), a wider cell (where the site was the same) by 0.01 eV (0.6%), and more held layers by 0.07 eV (3.3%), where the percentages are of those energies' mean size.", "method": "Plane-wave PAW DFT in our DFT code. rev-vdW-DF2 made the structures and vibrations, from starts that learned potentials proposed, and r²SCAN+rVV10, optB88-vdW and RPBE are single points on those structures. optB88-vdW is close kin to rev-vdW-DF2, so their agreement shows little. RPBE has no dispersion, so it binds large fragments too weakly, to the slab and to each other. A star marks what is adsorbed. Energies are electronic, with no zero-point energy unless they say so. PET-MAD ran with D3 dispersion. The slab is Ru100, with its lowest 50 atoms held, in a cell of 1.59 nm² by 25 Å, with a dipole correction. Its k-mesh is 2×2 shifted for structures and 3×3 shifted for energies, which are extrapolated from a Gaussian smearing of 0.2 eV. Each energy had a search for lower electronic states. rev-vdW-DF2's also tested for a magnet, and the other methods have spin only where it found one. In a bond or a structure the slab's atoms are marked (s) and the layer's (l), and z is from the slab's highest atom under the layer alone. Atoms count as bonded within 1.22 times the sum of their covalent radii plus 0.1 Å, and hollows of different stacking aren't told apart. Wavenumbers are with the slab held still, so by the reduced mass the stretch of a bond to one of its atoms is too low, by up to about half where that atom is much the lighter. The layer is held still too, so the stretch of a heavy atom's bond to one of its light atoms can be several times too low. The layer's copies are spectators, and whatever the equation names is added to them. Every structure has that same count, which stay whole on the slab but are arranged anew, and its energy is taken against the layer alone, as its own search arranged it, which needn't be the lowest way. What is added can squeeze the spectators into the rest of a small cell, which can cost more than on a wide face at this coverage. Only a metal atom that is added, bare or in a complex, may bond to spectators, and not if one of its ligands is their like. Any other bond to one counts as another species, and so as another step. Whether such a layer would form, or last at a process's temperature, isn't tested here.", "the_layer_alone_in_rev-vdW-DF2": {"copies_by_their_bonds": {"C to 2 Ru (×4); H to 1 Ru (×4)": 1, "C to 1 Ru (×4); H to 1 Ru (×2)": 1}}, "known_errors": ["Against 9 binding energies of H, O and small molecules on Ru, Rh and Ir, derived from measurements, the mean absolute error was 0.33 eV (29% of the mean size) in rev-vdW-DF2, 0.49 (43%) in r²SCAN+rVV10, 0.33 (29%) in optB88-vdW and 0.29 (25%) in RPBE. In rev-vdW-DF2, all of them were too strong. RPBE's error is mostly that of NH₃ and two alkanes, which it binds too weakly or not at all. In rev-vdW-DF2, 7 differences between them of over 0.2 eV (0.61 on average) were 25% off, and 100% had the right sign. So rev-vdW-DF2 missed our pass mark (0.2 eV and 25%, with differences under 50% off and 85% right in sign). Trends between faces are barely tested. No measured case had a halogen, a precursor or a large ligand, or was on Mo or a compound.", "That check is of clean faces. Among spectators only two values were checked, water's binding among O on Ru and CO's barrier to burning among O on Rh (with 0.44 of a layer, against the measured 0.5), and the mean absolute error was 0.18 eV (20% of the mean size) in rev-vdW-DF2, 0.33 (37%) in r²SCAN+rVV10, 0.18 (21%) in optB88-vdW and 0.27 (30%) in RPBE. These are too few for a pass.", "A lower arrangement may exist. A fragment that is no step's reactant has seldom had such a start.", "Of 161 random states and tops on covered faces, a search twice as long from another seed found one lower by over 0.1 eV for 29 (18%), by 1.12 eV at most, and only a higher one for 25. It found one for 1 of the 2 that had none.", "In 14 random cases with no spin in the narrower cells, VASP's r²SCAN+rVV10 gave the saddles' heights over their two ends within 0.008 eV of this program's on average (1.0% of their mean size), and 0.04 eV at worst."], "search": "The learned potential PET-MAD relaxed 73 starts, and then 32 changes to the lowest. Some were set aside, as a spectator broke up (13 starts). Another learned potential relaxed the lowest again. DFT relaxed 4 of the proposed structures.", "reaction": "CH4(g) → CH2* + H2(g)", "its_energy_eV": {"covered": {"rev-vdW-DF2": 0.47, "r²SCAN+rVV10": 0.46, "optB88-vdW": 0.55, "RPBE": 1.0, "range": "0.54 eV, 87% of their mean size (0.09 eV without RPBE)", "signs": "agree"}, "clean": {"rev-vdW-DF2": 0.4, "r²SCAN+rVV10": 0.37, "optB88-vdW": 0.51, "RPBE": 0.94}}, "rise_from_the_clean_face_eV": {"rev-vdW-DF2": 0.06, "r²SCAN+rVV10": 0.09, "optB88-vdW": 0.04, "RPBE": 0.06, "range": "0.05 eV, of values near zero (0.05 eV without RPBE)", "signs": "agree"}, "in_rev-vdW-DF2": {"bonded": "C to 3 Ru; H to 1 Ru", "bonded_on_the_clean_face": "C to 3 Ru; H to 1 Ru", "bonds_to_the_slab_Å": {"C1–Ru(s)": [2.07, 2.07, 2.15], "H2–Ru(s)": [1.81]}, "own_bonds_Å": {"C1–H2": 1.22, "C1–H3": 1.1}, "bader_charge_e": -0.49, "bader_charges_e": {"C1": -0.53, "H2": -0.03, "H3": 0.06}, "work_function_eV": {"the_layer_alone": 3.68, "with_it": 3.59}, "wavenumbers_cm-1": "315 350 411 503 650 654 1519 1878 2940", "to_the_nearest_spectators_Å": ["H3–H(l) 3.56", "H2–H(l) 3.59"], "structure_Å": "C1 0.00 0.00 0.91; H2 0.02 1.16 1.29; H3 0.00 -0.46 1.92; Ru(s) -1.41 -0.74 -0.41; Ru(s) 1.41 -0.75 -0.40; Ru(s) -0.01 1.66 -0.46; H(l) -3.12 -1.82 2.95; H(l) -2.51 3.65 1.86"}, "notes": ["Some of the clean face's values are from a cell of another width."], "run_times": ["a search for a fragment's layers with the learned potential PET-MAD (260 atoms): 7,534 s on 16 vCPUs (AMD EPYC).", "anneals by molecular dynamics, and relaxations with a learned potential, and not DFT (140 atoms): 61 s on one shared H100.", "relaxations with a learned potential, and not DFT, 2 runs (140 to 143 atoms): 1 to 2 s each on one shared H100.", "rev-vdW-DF2 relaxation of a slab in our DFT code, 9 runs (140 to 143 atoms): 224 to 499 s each on 16 vCPUs (AMD EPYC, Intel Xeon).", "rev-vdW-DF2 single point on a slab in our DFT code, with a search for lower electronic states, 3 runs (140 to 143 atoms): 154 to 1,228 s each on 16 vCPUs (AMD EPYC, Intel Xeon).", "a search for a fragment's poses with the learned potential PET-MAD (103 atoms): 221 s on 16 vCPUs (Intel Xeon).", "a search for a fragment's poses among spectators with the learned potential PET-MAD (143 atoms): 363 s on 16 vCPUs (AMD EPYC).", "r²SCAN+rVV10 single point on a slab in our DFT code, with a search for lower electronic states, 2 runs (140 to 143 atoms): 449 to 619 s each on 16 vCPUs (AMD EPYC).", "optB88-vdW single point on a slab in our DFT code, with a search for lower electronic states, 2 runs (140 to 143 atoms): 134 to 165 s each on 16 vCPUs (AMD EPYC).", "RPBE single point on a slab in our DFT code, with a search for lower electronic states, 2 runs (140 to 143 atoms): 84 to 106 s each on 16 vCPUs (AMD EPYC).", "rev-vdW-DF2 force constants of an adsorbate by finite differences in our DFT code (143 atoms): 495 s on 16 vCPUs (AMD EPYC)."]}